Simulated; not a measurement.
{"formula": "La8CoRh2Pt", "space_group": "P2/m", "property": "orbital make-up of the electronic states", "method": {"name": "r²SCAN, with Löwdin's projections of the states", "program": "our DFT code", "known_error": "In our tests on 61 crystals, our DFT code and VASP agreed within 0.05 eV on a centre and 1 point on a share nine times in ten, but another choice of orbitals often changes a share by 10 to 60% of itself, and typically moves a centre by 0.1 eV, or by 0.3 for an early metal's d and 0.7 for a metal's p."}, "notes": ["Our DFT code projects the states on free atoms' orbitals, made orthogonal by Löwdin's method, and our own script averages over energy, so counts and shares are approximate.", "A shell's centre is the mean energy of the middle 80% of its filled states, over all its element's atoms, and its marks are the means around their 10% and 90% points. Its count includes its share of the bonds, so a formally empty shell has one too.", "Energies are from the Fermi level, and states are counted down to −12 eV, or −17 for La 5d. A shell may have gaps between its marks, so its centre is a mean and needn't be a level. Weight in a distant band can pull a mark far out, and the centre too.", "Densities of states are of both spins, and are converged to about 5%, except beside narrow peaks and in dips. Those at the Fermi level are averaged over about 0.1 eV, so beside a steep edge they take in its tail.", "The rest of the states lies in shells that aren't named, such as most elements' outer s, or in no orbital, as between the atoms. Most metals' empty p shells aren't projected on, so their neighbours' counts and shares take in part of that weight.", "The d shell of La is wide enough to take in part of the neighbours' states, so its weight in the filled states and at the Fermi level can be too high.", "The f shell of La is empty in the free atom, so its count is mixed in from other states, and its weight in the filled states and at the Fermi level depends much on the projection.", "These states are calculated without spin–orbit coupling, which would split Pt 5d.", "The remaining notes are on the crystal's structure and ground state.", "r²SCAN puts the magnetic metals Cr, Fe and Co too low in energy beside many of their compounds, so one that has been made can seem unstable, most of all where that element is among its competing phases."], "caution": "The crystal's structure or ground state is in some doubt; see the notes after the results.", "values": {"filled_shells": {"La 5d": {"electrons_per_atom": 2.1, "centre_eV": -1.72, "lower_mark_eV": -3.6, "upper_mark_eV": -0.2}, "La 4f": {"electrons_per_atom": 0.2, "centre_eV": -1.97, "lower_mark_eV": -3.6, "upper_mark_eV": -0.2}, "Co 3d": {"electrons_per_atom": 7.9, "centre_eV": -1.77, "lower_mark_eV": -2.2, "upper_mark_eV": -1.3}, "Rh 4d": {"electrons_per_atom": 8.3, "centre_eV": -2.88, "lower_mark_eV": -3.3, "upper_mark_eV": -2.3}, "Pt 5d": {"electrons_per_atom": 8.8, "centre_eV": -3.91, "lower_mark_eV": -4.2, "upper_mark_eV": -3.4}}, "states_at_the_fermi_level_per_eV_per_atom": 0.77, "mean_states_per_eV_per_atom_in_ranges_from_the_fermi_level": {"−1.5 to 0 eV": 0.74, "−0.3 to 0 eV": 0.8, "0 to 0.3 eV": 0.83, "0 to 1.5 eV": 1.44}, "shares_at_the_fermi_level_percent": {"La 5d": 72, "La 4f": 7, "Rh 4d": 3, "Co 3d": 3, "Pt 5d": 1, "the rest": 15}, "states_at_the_fermi_level_per_eV_per_atom_of_its_element": {"La 5d": 0.83, "La 4f": 0.076, "Co 3d": 0.24, "Rh 4d": 0.13, "Pt 5d": 0.073}}, "structure": {"cell": {"a": 6.869, "b": 8.565, "c": 6.57, "beta": 91.03}, "sites": [["La", "2m", 0.2656, 0, 0.6406], ["La", "2n", 0.2675, 0.5, 0.6289], ["La", "4o", 0.2333, 0.2335, 0.1296], ["Co", "1a", 0, 0, 0], ["Rh", "2l", 0.5, 0.2505, 0.5], ["Pt", "1b", 0, 0.5, 0]], "relaxed_in": "r²SCAN", "starting_structure": "a calculated one from the Alexandria database"}, "ground_state": {"method": "r²SCAN", "program": "our DFT code", "energy_above_hull_meV_per_atom": 69, "magnetic_order": "ferromagnetic"}, "notes_on_the_results": {"notes": ["Within 1.5 eV of the Fermi level the density of states, per eV and atom and averaged over about 0.1 eV, is highest (1.92) at +1.40 eV. Within 1.5 eV of the Fermi level it is lowest (0.40) at −0.65 eV.", "The remaining notes are on the crystal's structure and ground state.", "DFT often gives a metal weak moments that the real one lacks, so this one's may not be real."]}, "run_times": {"this_property": ["Our DFT code, r²SCAN single point with density of states (12 atoms, 120 k-points, 800-point k-mesh for the density of states, spin-polarised): 3.4 min on 16 vCPUs (AMD EPYC)."]}}